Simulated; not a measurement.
{"formula": "FeCo3Pt", "space_group": "P2_1/m", "property": "Bader charges", "method": {"name": "r²SCAN, with Bader's analysis of the density", "program": "our DFT code", "known_error": "In our tests on over 100 crystals, our DFT code's and VASP's mean charges of an element differed by 0.01 e in the median, and by about 0.3 e at most, in perchlorates, where our DFT code's match a calculation with all the electrons."}, "notes": ["Sites are numbered by element in the order of the structure's list, and are given only where an element's atoms differ by 0.05 e or more.", "A Bader charge is not an oxidation state: in a salt it's usually smaller, and in an alloy it also counts how the atoms share the space.", "Our own script averages the atoms' charges, and gives any maximum of the density on a bond between two like atoms of a non-metal or metalloid to those atoms.", "Electrons between the atoms, as in an electride, count as an atom's unless the density has a maximum there.", "The values leave out spin–orbit coupling.", "The remaining notes are on the crystal's structure and ground state.", "r²SCAN puts the magnetic metals Cr, Fe and Co too low in energy beside many of their compounds, so one that has been made can seem unstable, most of all where that element is among its competing phases.", "r²SCAN can give a metal moments that are too large, or that the real one lacks, and can choose the wrong order."], "structure": {"cell": {"a": 5.752, "b": 3.633, "c": 5.789, "beta": 91.13}, "sites": [["Fe", "2e", 0.179, 0.25, 0.0487], ["Co", "2e", 0.3612, 0.25, 0.4611], ["Co", "2e", 0.5467, 0.25, 0.8436], ["Co", "2e", 0.7279, 0.25, 0.2483], ["Pt", "2e", 0.9488, 0.25, 0.6641]], "relaxed_in": "r²SCAN", "starting_structure": "a calculated one from the Alexandria database"}, "values": {"mean_charges_e": {"Fe": 0.53, "Co": 0.11, "Pt": -0.85}, "charges_of_unlike_sites_e": {"Co1": 0.16, "Co2": -0.01, "Co3": 0.17}, "mean_basin_volumes_Å3": {"Fe": 10.4, "Co": 10.9, "Pt": 17.4}}, "ground_state": {"method": "r²SCAN", "program": "our DFT code", "energy_above_hull_meV_per_atom": 102, "magnetic_order": "ferromagnetic"}, "run_times": {"this_property": ["Our DFT code, r²SCAN single point with Bader charges (10 atoms, 672 k-points, spin-polarised): 2.1 min on 16 vCPUs (Intel Xeon)."]}}